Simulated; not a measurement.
{"formula": "Ba5Sn3", "space_group": "I4/mcm", "property": "Seebeck coefficient against doping and temperature", "of": {"carriers": "electrons"}, "method": {"name": "Boltzmann equation at a constant relaxation time, on HSE06's bands with spin–orbit coupling, as our own script fitted them to its levels and r²SCAN's", "program": "The DFT code and BoltzTraP2 26.3.1", "known_error": "In our tests on five undoped semimetals at 300 K, it had the wrong sign in two, and missed the measured coefficients by 8 to 79 μV/K, while it gave another, Fe₂VAl, a false gap of about 1 eV. In later tests with the DFT code on ScAs and WSi₂, whose bands overlap by over 1 eV, it had the right signs, and missed their small coefficients by up to 7 μV/K. Our only test on a doped crystal whose bands overlap by over 0.1 eV in r²SCAN was Cu₃SbSe₄, which is really a semiconductor, and there it missed measured coefficients by up to 370 μV/K. Our checks add no k-points between the lines that a note describes, so a value can occasionally be off by several times what they show, above all where many bands cross near an edge, as in a supercell."}, "notes": ["Each mass is that of one parabolic band with as many electrons and the same conductivity or Seebeck coefficient. Those are of the electrons alone, and count the undoped crystal's own among them.", "The values without an axis are for grains of all orientations side by side.", "While one sign of carrier conducts, the coefficient depends on how the relaxation time changes with energy, and not on its length. The second set of values has scattering in proportion to the density of states, which in doped crystals missed measurements by more, nearly always falling short, and sometimes had the wrong sign. Among undoped semimetals it had the measured sign in CoSi, NbP, NbAs, TaAs and ScAs, but on r²SCAN's bands not in Fe₂VAl.", "Doping only moves the Fermi level in the static crystal's bands, which is crude at 10²¹ per cm³. Phonon drag and polarons are left out, and whether the crystal can be so doped or so heated isn't calculated."], "caution": "Some of these results are doubtful; see the notes after them.", "values": {"net_doping_per_cm3": [1e+18, 1e+19, 1e+20, 1e+21], "seebeck_coefficient_microvolt_per_K": {"300 K": [47, 42, -19, -35], "600 K": [41, 38, 1, -63], "900 K": [28, 26, 7, -69]}, "seebeck_coefficient_with_scattering_by_density_of_states_microvolt_per_K": {"300 K": [4, 3, 12, -10], "600 K": [36, 36, 30, -11], "900 K": [40, 39, 37, -3]}, "seebeck_coefficient_by_axis_microvolt_per_K": {"a": {"300 K": [79, 76, -2, -36], "600 K": [73, 70, 32, -61], "900 K": [57, 55, 38, -60]}, "c": {"300 K": [null, null, null, null], "600 K": [-116, -115, null, null], "900 K": [-140, -140, -134, -92]}}, "conductivity_over_relaxation_time_1e18_per_ohm_m_s": {"300 K": [7.8, 7.6, 7.0, 26], "600 K": [11, 11, 11, 24], "900 K": [15, 15, 15, 23]}, "conductivity_over_relaxation_time_by_axis_1e18_per_ohm_m_s": {"a": {"300 K": [9.1, 8.7, 6.8, 28], "600 K": [14, 14, 12, 26], "900 K": [19, 19, 18, 25]}, "c": {"300 K": [5.1, 5.3, null, 21], "600 K": [5.7, 5.8, null, 21], "900 K": [6.8, 6.9, 8.0, 20]}}, "undoped_seebeck_coefficient_microvolt_per_K": {"300 K": 47, "600 K": 41, "900 K": 28}, "undoped_seebeck_coefficient_with_scattering_by_density_of_states_microvolt_per_K": {"300 K": 4, "600 K": 36, "900 K": 40}, "undoped_seebeck_coefficient_by_axis_microvolt_per_K": {"a": {"300 K": 79, "600 K": 73, "900 K": 57}, "c": {"300 K": null, "600 K": -116, "900 K": -140}}, "undoped_conductivity_over_relaxation_time_1e18_per_ohm_m_s": {"300 K": 7.8, "600 K": 11, "900 K": 15}, "undoped_conductivity_over_relaxation_time_by_axis_1e18_per_ohm_m_s": {"a": {"300 K": 9.1, "600 K": 14, "900 K": 19}, "c": {"300 K": 5.1, "600 K": 5.7, "900 K": 6.8}}, "undoped_carriers_of_each_sign_per_cm3": {"300 K": 5.9e+19, "600 K": 1.1e+20, "900 K": 1.9e+20}, "fermi_level_above_the_conduction_band_bottom_eV": {"300 K": [0.13, 0.14, 0.18, 0.36], "600 K": [0.13, 0.14, 0.17, 0.35], "900 K": [0.13, 0.13, 0.16, 0.34]}, "conductivity_mass_in_electron_masses": {"300 K": [0.46, 0.46, 0.55, 1.1], "600 K": [0.65, 0.66, 0.72, 1.2], "900 K": [0.87, 0.87, 0.91, 1.3]}, "seebeck_mass_in_electron_masses": {"300 K": [0.44, 0.45, 0.6, 1.2], "600 K": [0.71, 0.72, 0.81, 1.1], "900 K": [0.89, 0.9, 0.93, 1.1]}, "highest_power_factor_over_relaxation_time_1e10_W_per_m_K2_s": {"300 K": 5.0, "600 K": 10, "900 K": 11}, "doping_at_that_power_factor_per_cm3": {"300 K": 5e+20, "600 K": 8e+20, "900 K": 1e+21}, "seebeck_coefficient_at_that_power_factor_microvolt_per_K": {"300 K": -57, "600 K": -71, "900 K": -69}, "overlap_of_these_bands_eV": 0.17}, "structure": {"cell": {"a": 9.07, "c": 17.177}, "sites": [["Ba", "4c", 0, 0, 0], ["Ba", "16l", 0.1806, 0.6806, 0.1412], ["Sn", "4a", 0, 0, 0.25], ["Sn", "8h", 0.3857, 0.8857, 0]], "relaxed_in": "r²SCAN", "starting_structure": "a calculated one from the Materials Project"}, "ground_state": {"method": "r²SCAN", "program": "dft", "energy_above_hull_meV_per_atom": 16, "magnetic_order": "none"}, "notes_on_the_results": {"notes": ["The bands are r²SCAN's, corrected by a fit to HSE06's own levels at 33 k-points. Near the edges the fit misses a point that is left out of it by about 6 meV, on average.", "The bands have an overlap of 0.17 eV, against an overlap of 0.22 eV in r²SCAN with spin–orbit coupling. A narrow gap or an overlap can change much with the method, and these results with it. HSE06 was made self-consistent on a thin k-mesh, which can widen a narrow gap by about 0.05 eV.", "Within 0.3 eV of their bottom, the conduction bands have minima at Γ (one valley) and at Γ (one valley, 0.19 eV higher).", "The sums count the calculated bands' states within 1.2 eV of the band edges, with BoltzTraP2's limit on the Fermi function's argument (fd._FD_XMAX) set to 60. For the second set, our script finds the mean squared velocity at each energy in bins of 0.005 meV, on up to eight randomly shifted k-meshes.", "BoltzTraP2 interpolated the bands from 399 k-points that symmetry leaves distinct, and misses further points near the edges by about 1 meV. The crystal's lattice planes lie up to 8.6 Å apart, so each k-point near a band edge was put on a line of 12 across the zone, at right angles to those planes. As a check, the sums were repeated with lines of half as many, and with a Fourier series that is smoother from one line to the next, and on a coarser mesh of the interpolated bands, each time with other random shifts. That changes the given tables of Seebeck coefficients and conductivities by 5% or less, with a coefficient's size taken as at least 86 μV/K and at most 500. Any that it changes by over 5%, or doesn't give, is null, as is an axis's coefficient wherever its conductivity is. So is any mass or power factor that rests on one, or itself changes by over 10%, or whose best doping isn't settled.", "If the real crystal has a gap, even HSE06 may leave it too narrow or closed, since the structure was relaxed without one, which can move the bonds that set it.", "The undoped crystal's own electrons and holes change the coefficient by 10 μV/K or more up to 10²⁰ per cm³ at 300 K, up to 10²⁰ at 600 K and up to 10²¹ at 900 K, and the second set's often at heavier doping and lower temperature too. Those values, of which some even have their sign reversed, hang on the overlap, and on giving electrons and holes the same relaxation time.", "The undoped values hang on the overlap, and the coefficient above all on the assumption that electrons and holes have the same relaxation time.", "The highest power factor is sought among the dopings of 10¹⁷ to 10²¹ per cm³ that give the coefficient the carriers' own sign, and leave the Fermi level within 0.5 eV of the overlap. At 900 K it is still rising at one of those limits. At 300, 600 and 900 K its coefficient is under 100 μV/K in size, so the carriers' own conduction of heat would leave a poor thermoelectric."]}, "run_times": {"this_property": ["r²SCAN+SOC single point with band energies, 8 runs (16 atoms, 75 k-points): from 26 s (bands at 12 k-points) to 1.7 min (bands at 68 k-points) on 16 vCPUs (AMD EPYC), summing to 7.9 min.", "Gaussian-process model of a hybrid's correction to the bands, 3 runs: 1 to 2 s each on 4 vCPUs (Intel Xeon), summing to 5 s.", "HSE06+SOC single point with band energies, 5 runs (16 atoms, 9 k-points, bands at 6 k-points, light settings): 96 s to 2.0 min each on 32 vCPUs (AMD EPYC), summing to 8.8 min.", "r²SCAN+SOC single point with band energies, 3 runs (16 atoms, 75 k-points, bands at 72 k-points): 90 s to 2.7 min each on 16 vCPUs (Intel Xeon), summing to 6.5 min.", "BoltzTraP2, band interpolation and Boltzmann transport, 4 runs (16 atoms, 18 bands): from 13 s to 37 s (both of those: 399 irreducible k-points) on 4 vCPUs, summing to 86 s.", "BoltzTraP2, band interpolation and search for valleys (16 atoms, 18 bands, 189 irreducible k-points): 3 s on 4 vCPUs (Intel Xeon).", "Together these used 8.6 vCPU-hours."]}}